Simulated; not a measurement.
{"formula": "GaSb", "space_group": "P6_3mc", "property": "second-order optical susceptibility", "method": {"name": "r²SCAN perturbation theory to third order, for the electrons at low frequency with the ions held, on the structure from r²SCAN+rVV10", "program": "The DFT code, with our own scripts for the figures over directions", "known_error": "The error of these figures isn't known, since our tests against measurement counted no such run."}, "notes": ["The response has local fields but no excitons, and keeps r²SCAN's own gap, which is about 0.4 eV on its k-mesh, though a mesh can miss the band edges.", "If spin–orbit coupling, which this response leaves out, makes the real gap narrower than r²SCAN's is without it, the electrons' response is probably larger, and if it closes or inverts the gap these values don't hold.", "The remaining notes are on the crystal's structure and ground state.", "The ground state's two gaps alone don't show whether spin–orbit coupling has inverted the bands.", "With spin–orbit coupling a gap in r²SCAN+rVV10 is usually too narrow, unless the bands are inverted, so it needn't be nearer the real one than the gap without."], "caution": "Some of these results are doubtful; see the notes after them.", "values": {"powder_d_pm_per_V": null, "largest_d_with_pump_and_harmonic_polarised_alike_pm_per_V": null}, "structure": {"cell": {"a": 4.301, "c": 7.094}, "sites": [["Ga", "2b", "1/3", "2/3", 0], ["Sb", "2b", "1/3", "2/3", 0.3737]], "relaxed_in": "r²SCAN+rVV10", "starting_structure": "a calculated one from the Materials Project"}, "ground_state": {"method": "r²SCAN+rVV10", "program": "dft", "energy_above_hull_meV_per_atom": 12, "magnetic_order": "none"}, "notes_on_the_results": {"notes": ["This run failed a check, so its figures are only in these notes, as calculated, and aren't given as values. In r²SCAN+rVV10 the least direct gap is only 0.42 eV, under our limit of 0.7 eV, below which a response of third order depends strongly on the gap, and may not be converged.", "d = χ⁽²⁾/2 in pm/V, with x along a and z along c: d₃₃ = +326, d₃₁ = −74.8, and symmetry gives the rest.", "Kurtz and Perry's root mean square over orientations, as for a powder, is 136 pm/V. With the pump and its harmonic polarised alike, d reaches 326 pm/V, along c.", "The electrons' refractive index at low frequency is 3.721 for light polarised across c and 3.766 along it. Miller's ratio, the powder's d over the cube of the mean susceptibility of 13.0, is 0.063 pm/V. The run bounds its own numerical error at 0.46 pm/V in an entry of d.", "The remaining notes are on the crystal's structure and ground state.", "The crystal lies 12 meV per atom above another structure of this formula, one from the Materials Project in space group F-43m.", "In r²SCAN+rVV10, a gap as narrow as this crystal's is often half the real one, or less."]}, "run_times": {"this_property": ["r²SCAN DFPT Raman tensors and χ⁽²⁾ with their ground state (4 atoms, 144 k-points, 1,152-point k-mesh for the density and further k-points of its own for the field's response): 5.8 min on 16 vCPUs (AMD EPYC)."]}}